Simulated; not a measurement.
{"formula": "C12H18AgN5O3S", "space_group": "Pmn2_1", "property": "orbital make-up of the electronic states", "method": {"name": "r²SCAN+rVV10, with Löwdin's projections of the states", "program": "our DFT code", "known_error": "In our tests on 61 crystals, our DFT code and VASP agreed within 0.05 eV on a centre and 1 point on a share nine times in ten, but another choice of orbitals often changes a share by 10 to 60% of itself, and typically moves a centre by 0.1 eV, or by 0.3 for an early metal's d and 0.7 for a metal's p."}, "notes": ["Our DFT code projects the states on free atoms' orbitals, made orthogonal by Löwdin's method, and our own script averages over energy, so counts and shares are approximate.", "A shell's centre is the mean energy of the middle 80% of its filled states, over all its element's atoms, and its marks are the means around their 10% and 90% points. Its count includes its share of the bonds, so a formally empty shell has one too.", "Energies are from the valence-band top, and states are counted down to −12 eV. A shell may have gaps between its marks, so its centre is a mean and needn't be a level. Weight in a distant band can pull a mark far out, and the centre too.", "The shares of the highest filled and the lowest empty state are means over any states that are degenerate with them. Those within 0.3 eV can differ, since a flatter band nearby can outweigh that state.", "The rest of the states lies in shells that aren't named, such as most elements' outer s, or in no orbital, as between the atoms. Most metals' empty p shells aren't projected on, so their neighbours' counts and shares take in part of that weight.", "The remaining notes are on the crystal's structure and ground state.", "r²SCAN+rVV10 puts Cu's and Ag's filled d levels too high, so such a compound's gap is typically 0.6 to 1.1 eV too narrow, and can close."], "caution": "Some of these results are doubtful; see the notes after them.", "structure": {"cell": {"a": 6.57, "b": 13.083, "c": 8.268}, "sites": [["Ag", "2a", 0, 0.1117, 0.0111], ["C", "2a", 0, 0.3505, 0.5873], ["C", "2a", 0, 0.5426, 0.437], ["C", "2a", 0, 0.8528, 0.9512], ["C", "2a", 0, 0.8768, 0.543], ["C", "4b", 0.1838, 0.3978, 0.5469], ["C", "4b", 0.1804, 0.772, 0.7358], ["C", "4b", 0.1842, 0.4924, 0.4729], ["C", "4b", 0.1831, 0.955, 0.7605], ["O", "2a", 0, 0.1532, 0.5429], ["O", "4b", 0.1851, 0.2202, 0.7744], ["N", "2a", 0, 0.6378, 0.3726], ["N", "2a", 0, 0.7667, 0.8379], ["N", "2a", 0, 0.9522, 0.8634], ["N", "4b", 0.1865, 0.8698, 0.6431], ["H", "2a", 0, 0.8155, 0.4544], ["H", "2a", 0, 0.9507, 0.4822], ["H", "4b", 0.1358, 0.849, 0.0264], ["H", "4b", 0.1312, 0.672, 0.3382], ["H", "4b", 0.1792, 0.7087, 0.6499], ["H", "4b", 0.1872, 0.0272, 0.6947], ["H", "4b", 0.1732, 0.4709, 0.9416], ["H", "4b", 0.1733, 0.6401, 0.0721], ["H", "4b", 0.1842, 0.0524, 0.3389], ["H", "4b", 0.1838, 0.2316, 0.3116], ["S", "2a", 0, 0.2284, 0.6749]], "relaxed_in": "r²SCAN+rVV10", "starting_structure": "a measured one from the Crystallography Open Database"}, "values": {"filled_shells": {"Ag 4d": {"electrons_per_atom": 9.9, "centre_eV": -2.22, "lower_mark_eV": -3.5, "upper_mark_eV": -0.9}, "C 2p": {"electrons_per_atom": 2.7, "centre_eV": -5.73, "lower_mark_eV": -9.2, "upper_mark_eV": -2.1}, "O 2p": {"electrons_per_atom": 4.9, "centre_eV": -3.95, "lower_mark_eV": -7.6, "upper_mark_eV": -1.7}, "N 2p": {"electrons_per_atom": 3.4, "centre_eV": -4.81, "lower_mark_eV": -8.3, "upper_mark_eV": -0.5}, "H 1s": {"electrons_per_atom": 0.6, "centre_eV": -6.22, "lower_mark_eV": -9.5, "upper_mark_eV": -3.8}, "S 3p": {"electrons_per_atom": 1.5, "centre_eV": -7.42, "lower_mark_eV": -10.7, "upper_mark_eV": -4.9}}, "shares_within_0.3_eV_of_the_valence_band_top_percent": {"C 2p": 54, "N 2p": 37, "O 2p": 6, "Ag 4d": 1, "the rest": 2}, "shares_within_0.3_eV_of_the_conduction_band_bottom_percent": {"C 2p": 71, "N 2p": 3, "H 1s": 3, "O 2p": 1, "S 3p": 1, "the rest": 21}, "shares_of_the_highest_filled_state_percent": {"C 2p": 55, "N 2p": 37, "O 2p": 5, "Ag 4d": 1, "the rest": 2}, "shares_of_the_lowest_empty_state_percent": {"C 2p": 83, "H 1s": 2, "N 2p": 1, "O 2p": 1, "S 3p": 1, "the rest": 12}}, "ground_state": {"method": "r²SCAN+rVV10", "program": "our DFT code", "energy_above_hull_meV_per_atom": 224, "magnetic_order": "none"}, "notes_on_the_results": {"notes": ["What a shell has below the lowest energy that is counted, as in the 2s bands of N, O and F, is left out, so its count can be short. That limit may run through a band here, so the marks and centres of S 3p may depend on it.", "The remaining notes are on the crystal's structure and ground state.", "Its volume ends 5% smaller than in the measured structure from which it began. The calculation leaves out thermal and zero-point expansion."]}, "run_times": {"this_property": ["Our DFT code, r²SCAN+rVV10 single point with density of states (80 atoms, 36 k-points, 315-point k-mesh for the density of states): 3.3 min on 16 vCPUs (AMD EPYC)."]}}